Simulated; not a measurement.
{"material": "amorphous SiO₂/largely crystalline HfO₂ with an oxide layer of 50% Ga and 50% Zr", "family": "dipole layers between amorphous silica and largely crystalline hafnia", "design": {"dopant": "Zr", "codopant": "Ga", "share": 50}, "added_cations_1e14_per_cm2": {"Ga": 3.63, "Zr": 3.63}, "method": "Learned potentials made this structure. NEP89 quenched the two films, and PET-MAD relaxed them, and then, with every mass set to 25 u, melted the middle of the stack at 5000 K, held it at 3200 K for 4.5 ps, cooled it to 1400 K in 9 ps and then to 100 K, and relaxed it. r²SCAN at 500 eV (PAW, Γ point, dipole correction) then relaxed it for up to 12 steps, towards 0.12 eV/Å. Atoms tagged 0 stayed where the potentials put them, and those tagged 2 moved as one body. The undoped stacks' and crystalline oxides' values were calculated beforehand in the DFT code, with the same PAW files. A threshold shift is the vacuum step of a blank, which is the same stack with a layer of HfO₂, less this stack's.", "check_against_measurements": "This method missed its check: for six elements, differences between mean shifts were 0.32 V off, where 0.25 was allowed and predicting no change gives 0.44. That supports a large change's direction, and not its size. The other quantities are unchecked. No measured shift was compared for Ga. No measured shift was compared for Zr.", "limits": "There is no silicon channel, gate metal or fixed charge, and the layer was put at the interface by hand. The potentials have no explicit long-range electrostatics. PET-MAD's energies favour large dipoles more than r²SCAN's do, so it probably exaggerates differences between layers. The slab's free faces can set its gap. The melt's height is fixed by an assumed volume for each oxide, which the added thickness mostly repeats.", "note": "This is one small glass. Its step scatters from glass to glass by 0.6 to 1.2 V, depending on the layer, so only the mean of many is a prediction. A state's shares are as the DFT code divides it among the atoms, and another division would give other shares.", "zero_of_the_shifts": "The blank only adds HfO₂ to HfO₂, which should shift nothing, yet its vacuum step lies 0.26 ± 0.05 V from that of the stack with no layer, for an unknown cause. So the zero of these shifts is unsure by about that much, and those from the blank were mostly more negative than the measured ones.", "threshold_shift_of_all_cells_V": {"mean": 0.006, "standard_error": 0.062, "cells": 125, "mean_from_the_stack_with_no_layer": 0.278}, "r2SCAN": {"vacuum_step_hafnia_less_silica_eV": -1.397, "slab_gap_eV": 4.001, "highest_filled_state_shares": {"O": 0.96, "Si": 0.01, "Hf": 0.01, "Ga": 0.0, "Zr": 0.02}, "lowest_empty_state_shares": {"O": 0.45, "Si": 0.04, "Hf": 0.14, "Ga": 0.17, "Zr": 0.21}, "threshold_shift_V": -0.243, "largest_force_left_eV_per_angstrom": 0.109, "dopants": {"Ga": {"effective_coordination_number": 3.74, "oxygen_bond_angstrom": 1.849, "share_of_its_oxygens_on_Si": 0.57, "share_of_its_oxygens_on_Hf": 0.36}, "Zr": {"effective_coordination_number": 4.84, "oxygen_bond_angstrom": 2.046, "share_of_its_oxygens_on_Si": 0.25, "share_of_its_oxygens_on_Hf": 0.7}}, "Si_O_Si_bridges": 41, "oxygens_on_one_Si": 14, "O_O_bonds": 0}, "HSE06_on_that_structure": {"vacuum_step_hafnia_less_silica_eV": -1.513, "slab_gap_eV": 5.101}, "structure_from_the_learned_potentials": {"cell_angstrom": [10.5, 10.5, 29.0], "elements": "O O Si O Si O Si O O O O Si O Si O O Si O O O O O O Si O O O O Si O O O Si Si Si O O Si O O Si O Si O O Si Si O O Si O Si Si O Si Si O O O O O O O O O O O Si O O Si Si O O Hf Hf O O O Hf Hf O O O O Hf Hf O Hf O Hf Hf O O O O O O O Hf Hf O O O O O O O O O Hf Hf O O O Hf Hf O O Hf O Hf O O O O Hf O Hf Hf O Hf Hf O O O O O Hf O Hf O O O O O O Ga O O O Zr O O Ga O O Zr O Zr O Zr O O Ga Ga", "tags": "0000110011101101010100000011000010000101101100111010111101000110010010101112212211121221222121112122111121111221121212222122211122211222121212211111111111111111111111", "positions_angstrom": [[2.664, 7.051, 7.545], [5.564, 3.476, 8.016], [6.219, 0.589, 7.046], [2.446, 10.055, 8.956], [9.844, 8.358, 15.933], [6.849, 10.287, 10.373], [6.163, 3.412, 6.515], [1.375, 8.033, 5.512], [9.705, 1.044, 12.842], [6.61, 6.818, 10.095], [2.135, 10.019, 16.707], [8.824, 4.387, 7.334], [5.07, 6.132, 12.104], [5.373, 2.471, 11.463], [7.292, 1.156, 8.158], [0.861, 5.481, 10.52], [5.41, 6.345, 6.022], [4.002, 7.126, 9.878], [6.736, 7.254, 5.713], [0.499, 10.429, 10.35], [0.376, 8.959, 7.763], [8.032, 5.595, 8.013], [9.531, 3.603, 8.574], [0.558, 3.048, 8.596], [3.46, 4.846, 8.594], [6.916, 9.828, 6.311], [0.791, 8.491, 15.211], [6.747, 2.388, 10.59], [0.179, 8.973, 6.165], [4.008, 6.889, 5.328], [3.392, 2.081, 8.616], [5.607, 4.732, 5.698], [1.191, 4.131, 11.34], [7.649, 8.38, 6.504], [3.836, 6.4, 8.472], [9.908, 4.815, 6.193], [5.872, 1.86, 6.049], [2.307, 8.614, 15.827], [5.21, 6.528, 7.621], [1.035, 7.994, 10.134], [9.756, 0.308, 11.279], [7.77, 8.082, 8.114], [5.251, 7.16, 10.922], [9.185, 6.866, 9.983], [9.162, 8.438, 5.866], [3.307, 0.58, 7.994], [7.868, 6.81, 9.085], [7.796, 5.607, 14.331], [0.016, 3.924, 12.538], [0.934, 4.253, 6.087], [3.366, 3.443, 16.116], [4.21, 3.451, 8.88], [7.444, 1.185, 9.771], [9.072, 9.425, 11.782], [1.035, 9.344, 9.244], [5.908, 10.097, 11.667], [0.987, 2.714, 5.466], [4.455, 3.37, 10.466], [1.383, 4.032, 7.617], [1.86, 5.415, 5.454], [4.829, 0.07, 7.742], [1.083, 2.998, 10.145], [8.969, 1.269, 10.249], [2.594, 0.757, 6.539], [7.766, 3.491, 6.534], [5.351, 3.29, 12.827], [0.278, 0.039, 5.658], [2.464, 6.873, 5.925], [5.199, 8.668, 11.56], [0.528, 1.597, 7.847], [0.074, 6.868, 10.784], [1.073, 1.298, 6.318], [9.711, 4.588, 17.824], [2.28, 7.012, 19.651], [8.737, 5.187, 19.517], [2.389, 8.72, 23.251], [0.918, 8.723, 21.858], [9.976, 3.488, 20.049], [8.889, 8.731, 21.651], [2.391, 1.718, 23.251], [8.826, 8.813, 19.5], [2.256, 10.334, 19.508], [6.525, 4.214, 16.307], [1.243, 10.472, 23.672], [9.525, 3.767, 14.984], [2.39, 5.216, 23.249], [10.306, 3.47, 22.136], [2.204, 3.434, 19.91], [7.643, 5.222, 23.235], [3.688, 6.969, 23.621], [5.053, 6.971, 22.146], [3.398, 1.689, 19.56], [3.687, 10.47, 23.626], [5.884, 7.216, 15.92], [10.159, 10.331, 19.922], [7.112, 8.497, 18.563], [8.89, 1.721, 21.653], [2.641, 7.29, 16.682], [0.922, 5.219, 21.852], [5.051, 10.47, 22.148], [3.281, 5.287, 19.514], [7.527, 5.943, 18.09], [4.782, 0.043, 20.038], [4.603, 1.625, 17.914], [3.635, 8.724, 21.665], [7.103, 1.739, 17.986], [9.618, 6.996, 19.948], [4.738, 3.382, 19.901], [1.969, 1.806, 17.9], [6.165, 8.722, 21.852], [5.054, 3.47, 22.145], [0.803, 3.413, 18.449], [7.385, 3.633, 19.504], [6.167, 1.719, 21.859], [1.958, 4.93, 17.87], [10.308, 6.971, 22.134], [3.407, 8.603, 19.625], [8.94, 6.974, 23.604], [6.497, 10.469, 23.67], [7.642, 8.722, 23.237], [8.893, 5.223, 21.65], [5.769, 7.087, 17.913], [1.243, 3.471, 23.672], [8.938, 10.474, 23.614], [3.639, 1.718, 21.665], [4.602, 8.811, 18.038], [0.761, 0.1, 18.175], [9.925, 8.996, 17.514], [7.645, 1.72, 23.241], [10.305, 10.474, 22.138], [3.687, 3.466, 23.621], [6.079, 10.414, 18.347], [8.497, 1.844, 19.482], [6.167, 5.222, 21.851], [6.498, 3.474, 23.666], [1.245, 6.968, 23.667], [4.858, 6.968, 19.978], [8.938, 3.472, 23.607], [9.986, 5.609, 13.868], [3.639, 5.217, 21.665], [5.806, 3.343, 18.088], [0.921, 1.722, 21.856], [6.499, 6.973, 23.665], [7.619, 0.053, 19.767], [4.928, 0.895, 11.705], [6.676, 10.034, 13.176], [1.296, 1.808, 14.774], [4.168, 4.696, 12.742], [4.401, 0.813, 14.861], [4.668, 5.274, 17.977], [4.284, 5.374, 14.5], [2.91, 1.596, 15.871], [1.245, 5.454, 14.713], [10.267, 6.861, 12.384], [8.575, 9.901, 13.442], [8.802, 9.257, 15.072], [9.491, 6.759, 15.828], [8.398, 4.952, 16.293], [9.984, 1.709, 18.09], [5.315, 9.612, 14.875], [6.321, 10.078, 16.405], [2.74, 5.364, 15.958], [2.538, 4.188, 12.173], [3.481, 8.79, 14.751], [6.03, 5.651, 14.918], [10.436, 2.531, 13.87]]}, "structure_after_r2SCAN": {"cell_angstrom": [10.5, 10.5, 29.0], "elements": "O O Si O Si O Si O O O O Si O Si O O Si O O O O O O Si O O O O Si O O O Si Si Si O O Si O O Si O Si O O Si Si O O Si O Si Si O Si Si O O O O O O O O O O O Si O O Si Si O O Hf Hf O O O Hf Hf O O O O Hf Hf O Hf O Hf Hf O O O O O O O Hf Hf O O O O O O O O O Hf Hf O O O Hf Hf O O Hf O Hf O O O O Hf O Hf Hf O Hf Hf O O O O O Hf O Hf O O O O O O Ga O O O Zr O O Ga O O Zr O Zr O Zr O O Ga Ga", "tags": "0000110011101101010100000011000010000101101100111010111101000110010010101112212211121221222121112122111121111221121212222122211122211222121212211111111111111111111111", "positions_angstrom": [[2.664, 7.051, 7.545], [5.564, 3.476, 8.016], [6.219, 0.589, 7.046], [2.446, 10.055, 8.956], [9.731, 8.17, 15.689], [6.819, 10.212, 10.29], [6.163, 3.412, 6.515], [1.375, 8.033, 5.512], [9.714, 0.941, 12.778], [6.668, 6.797, 10.113], [1.951, 9.856, 16.396], [8.824, 4.387, 7.334], [5.169, 6.024, 12.107], [5.38, 2.388, 11.428], [7.292, 1.156, 8.158], [0.887, 5.407, 10.401], [5.41, 6.345, 6.022], [4.04, 7.064, 9.907], [6.736, 7.254, 5.713], [0.535, 10.349, 10.362], [0.376, 8.959, 7.763], [8.032, 5.595, 8.013], [9.531, 3.603, 8.574], [0.558, 3.048, 8.596], [3.46, 4.846, 8.594], [6.916, 9.828, 6.311], [0.656, 8.289, 14.921], [6.78, 2.305, 10.61], [0.179, 8.973, 6.165], [4.008, 6.889, 5.328], [3.392, 2.081, 8.616], [5.607, 4.732, 5.698], [1.155, 4.069, 11.259], [7.649, 8.38, 6.504], [3.836, 6.4, 8.472], [9.908, 4.815, 6.193], [5.872, 1.86, 6.049], [2.174, 8.444, 15.528], [5.21, 6.528, 7.621], [1.128, 7.927, 10.073], [9.758, 0.213, 11.23], [7.77, 8.082, 8.114], [5.303, 7.092, 10.929], [9.253, 6.868, 9.912], [9.162, 8.438, 5.866], [3.307, 0.58, 7.994], [7.903, 6.811, 9.074], [7.708, 5.545, 14.035], [-0.056, 3.853, 12.381], [0.934, 4.253, 6.087], [3.643, 3.226, 16.139], [4.21, 3.451, 8.88], [7.459, 1.117, 9.755], [9.031, 9.341, 11.681], [1.062, 9.302, 9.23], [5.876, 10.052, 11.581], [0.987, 2.714, 5.466], [4.503, 3.377, 10.461], [1.383, 4.032, 7.617], [1.86, 5.415, 5.454], [4.829, 0.07, 7.742], [1.09, 2.908, 10.114], [8.99, 1.18, 10.194], [2.594, 0.757, 6.539], [7.766, 3.491, 6.534], [5.343, 3.182, 12.802], [0.278, 0.039, 5.658], [2.464, 6.873, 5.925], [5.216, 8.586, 11.6], [0.528, 1.597, 7.847], [0.143, 6.812, 10.7], [1.073, 1.298, 6.318], [9.485, 4.475, 17.528], [2.004, 6.832, 19.297], [8.432, 5.05, 19.171], [2.066, 8.563, 22.901], [0.596, 8.566, 21.507], [9.643, 3.336, 19.712], [8.567, 8.574, 21.3], [2.068, 1.561, 22.9], [8.582, 8.66, 19.18], [1.988, 10.149, 19.171], [6.318, 4.147, 15.926], [0.92, 10.314, 23.321], [9.39, 3.643, 14.773], [2.067, 5.059, 22.898], [9.984, 3.312, 21.785], [1.873, 3.263, 19.63], [7.321, 5.065, 22.885], [3.365, 6.812, 23.27], [4.73, 6.814, 21.795], [3.1, 1.501, 19.234], [3.364, 10.312, 23.276], [5.722, 7.177, 15.523], [9.926, 10.148, 19.594], [6.822, 8.334, 18.353], [8.567, 1.564, 21.303], [2.514, 7.118, 16.397], [0.599, 5.062, 21.502], [4.728, 10.313, 21.797], [3.012, 5.117, 19.181], [7.323, 5.892, 17.701], [4.497, -0.136, 19.723], [4.262, 1.236, 17.558], [3.313, 8.567, 21.315], [6.725, 1.638, 17.612], [9.356, 6.85, 19.633], [4.4, 3.207, 19.408], [1.693, 1.655, 17.597], [5.842, 8.565, 21.501], [4.731, 3.313, 21.794], [0.511, 3.24, 18.152], [7.066, 3.569, 19.064], [5.845, 1.562, 21.508], [1.754, 4.683, 17.542], [9.986, 6.814, 21.783], [3.141, 8.421, 19.265], [8.618, 6.817, 23.253], [6.174, 10.312, 23.319], [7.32, 8.565, 22.886], [8.57, 5.066, 21.3], [5.544, 6.969, 17.543], [0.92, 3.314, 23.321], [8.616, 10.316, 23.263], [3.316, 1.56, 21.314], [4.356, 8.66, 17.683], [0.496, -0.055, 17.862], [9.777, 8.791, 17.248], [7.322, 1.562, 22.891], [9.982, 10.316, 21.788], [3.365, 3.309, 23.27], [5.822, 10.259, 18.036], [8.137, 1.791, 19.094], [5.845, 5.065, 21.5], [6.175, 3.317, 23.316], [0.923, 6.811, 23.316], [4.574, 6.812, 19.632], [8.615, 3.315, 23.256], [9.949, 5.523, 13.726], [3.316, 5.06, 21.314], [5.319, 3.159, 17.485], [0.598, 1.565, 21.506], [6.176, 6.816, 23.314], [7.391, -0.046, 19.38], [4.867, 0.827, 11.564], [6.646, 10.051, 13.063], [1.341, 1.911, 14.617], [4.133, 4.562, 12.562], [4.274, 0.556, 14.648], [4.393, 5.227, 17.597], [4.157, 5.212, 14.306], [2.894, 1.395, 15.712], [1.183, 5.238, 14.566], [10.342, 6.791, 12.29], [8.51, 9.848, 13.322], [8.674, 9.094, 14.894], [9.391, 6.584, 15.594], [8.182, 4.821, 16.0], [9.685, 1.55, 17.768], [5.22, 9.332, 14.628], [6.217, 9.851, 16.14], [2.709, 5.186, 15.783], [2.487, 4.09, 12.102], [3.337, 8.595, 14.445], [5.923, 5.625, 14.489], [10.4, 2.48, 13.731]]}, "run_times": ["melt and quench of 2 cells with the learned potential PET-MAD, 64 runs (166 atoms): 2,154 to 4,766 s each on 4 vCPUs (AMD EPYC, Intel Xeon).", "r²SCAN relaxation, 128 runs (166 atoms): 99 to 749 s each on 16 vCPUs (AMD EPYC, Intel Xeon).", "HSE06 single point, 4 runs (166 atoms): 464 to 892 s each on 16 vCPUs (AMD EPYC, Intel Xeon)."]}